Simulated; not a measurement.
{"formula": "LaY2Co", "space_group": "Cmcm", "property": "plasma frequency and Fermi velocity", "method": {"name": "r²SCAN", "program": "The DFT code and BoltzTraP2 26.3.1", "known_error": "In our tests on 28 metals, its plasma frequencies missed the measured ones by 13% in the median and were mostly too high, most of all in the magnets Fe and FeSn, at 1.7 and 2.6 times the measured."}, "notes": ["BoltzTraP2 interpolated the bands from 3920 irreducible k-points. The sums over the Fermi surface are at 300 K, without spin–orbit coupling. The plasma frequency is Drude's, unscreened. All electrons are taken to have one mean free path λ, which isn't calculated. Correlations that make electrons heavier are left out.", "These are the figures of the magnetic order that is given, and can change much with that order.", "The remaining notes are on the crystal's structure and ground state.", "r²SCAN puts the magnetic metals Cr, Fe and Co too low in energy beside many of their compounds, so one that has been made can seem unstable, most of all where that element is among its competing phases."], "caution": "The crystal's structure or ground state is in some doubt; see the notes after the results.", "structure": {"cell": {"a": 3.656, "b": 12.396, "c": 9.805}, "sites": [["La", "4c", 0, 0.0934, 0.25], ["Y", "8f", 0, 0.3558, 0.078], ["Co", "4c", 0, 0.7446, 0.25]], "relaxed_in": "r²SCAN", "starting_structure": "a calculated one from the Alexandria database"}, "values": {"plasma_frequency_eV": 2.08, "rms_fermi_velocity_1e5_m_per_s": 2.1, "resistivity_times_mean_free_path_1e-16_ohm_m2": 26.0, "lowest_plasma_frequency_eV": 1.75, "highest_plasma_frequency_eV": 2.33, "resistivity_times_mean_free_path_along_best_axis_1e-16_ohm_m2": 21.4, "resistivity_times_mean_free_path_along_worst_axis_1e-16_ohm_m2": 34.9}, "ground_state": {"method": "r²SCAN", "program": "dft", "energy_above_hull_meV_per_atom": 61, "magnetic_order": "antiferromagnetic", "kind_of_order_is_decided_in_this_method": false}, "notes_on_the_results": {"notes": ["The plasma frequency is 2.33 eV along a, 2.11 along c and 1.75 along b, with a root mean square of 2.08. On their own k-mesh, these sums have 1.04 states per eV and atom at the Fermi level.", "The resistivity times λ is 21.4 × 10⁻¹⁶ Ω m² along a, 25.0 along c and 34.9 along b, with a harmonic mean of 26.0.", "The remaining notes are on the crystal's structure and ground state.", "Another structure of this formula, one from Alexandria in space group Pnma, lies 49 meV per atom below the crystal.", "The magnetic order is undecided, since the lowest states are too close to rank with confidence. DFT often gives a metal weak moments that the real one lacks, so this one's may not be real."]}, "run_times": {"this_property": ["r²SCAN single point with band energies, 23 runs (16 atoms, 216 k-points, spin-polarised): from 62 s (bands at 40 k-points) to 2.2 min (bands at 320 k-points) on 16 vCPUs (AMD EPYC), summing to 37 min.", "BoltzTraP2, band interpolation and Boltzmann transport, 5 runs (16 atoms): from 4 s (26 bands, 40 irreducible k-points) to 27 s (30 bands, 1,512 irreducible k-points) on 4 vCPUs (AMD EPYC), summing to 50 s.", "BoltzTraP2, band interpolation and Boltzmann transport (16 atoms, 30 bands, 3,920 irreducible k-points): 90 s on 32 vCPUs (AMD EPYC).", "Together these used 11 vCPU-hours."]}}